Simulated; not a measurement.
{"formula": "C9H7NO4", "space_group": "P2_1", "property": "relaxed structure and formation energy", "method": {"name": "r²SCAN+rVV10", "program": "dft", "known_error": "On molecular and organic crystals with hydrogen in our tests, none with a Hubbard U, it put 14 formation energies 0.1 eV per atom below their measured enthalpies, and made volumes 5% too small, on average. Its competing phases and elements may have used any of our builds. Put on one zero, their energies agreed within 0.13 meV per atom in nine of ten, but about one magnetic run in fifty ended in another state."}, "notes": ["The hull is built from a list of measured and predicted phases of these elements, in the same method. Most of those were relaxed by a learned potential and then loosely by DFT, which in a few left the potential's cell as it was.", "The formation energy leaves out zero-point energy, which matters with so much hydrogen.", "The cohesive energy is relative to free atoms, and not to free molecules.", "An organic compound can lie far above the hull and still keep, since its bonds change only over high barriers.", "The groups are judged by their atoms' distances, and leave out bonds to metals.", "A label such as C1 counts that element's sites, in the structure's order.", "The formation energy is relative to graphite, H₂ molecules, O₂ molecules and N₂ molecules.", "Our list of phases has no other structure of this formula, so none was compared.", "In a crystal of molecules, the gap in r²SCAN+rVV10 was typically 35 to 45% narrower than by G₀W₀ in our tests."], "structure": {"cell": {"a": 3.594, "b": 6.957, "c": 15.847, "beta": 98.82}, "sites": [["C", "2a", 0.0332, 0, 0.2844], ["C", "2a", 0.0502, 0.1259, 0.1431], ["C", "2a", 0.1137, 0.148, 0.2314], ["C", "2a", 0.0926, 0.4537, 0.8919], ["C", "2a", 0.1123, 0.3242, 0.7486], ["C", "2a", 0.1725, 0.3069, 0.8382], ["C", "2a", 0.1729, 0.1678, 0.6911], ["C", "2a", 0.2727, 0.1953, 0.6138], ["C", "2a", 0.3519, 0.0371, 0.5589], ["H", "2a", 0.097, 0.0174, 0.3531], ["H", "2a", 0.1145, 0.2411, 0.1018], ["H", "2a", 0.142, 0.022, 0.7128], ["H", "2a", 0.2357, 0.28, 0.2595], ["H", "2a", 0.1509, 0.4336, 0.9602], ["H", "2a", 0.3244, 0.3367, 0.5895], ["H", "2a", 0.3883, 0.7627, 0.5489], ["O", "2a", 0.2829, 0.0988, 0.9525], ["O", "2a", 0.2961, 0.8625, 0.5867], ["O", "2a", 0.4754, 0.5283, 0.1604], ["O", "2a", 0.4743, 0.065, 0.491], ["N", "2a", 0.3361, 0.1327, 0.8794]], "relaxed_in": "r²SCAN+rVV10", "before_relaxation": {"source": "a measured one from the Crystallography Open Database", "space_group": "P2_1", "cell": {"a": 3.685, "b": 7.074, "c": 16.073, "beta": 94.98}, "sites": [["C", "2a", 0.0158, 0, 0.2804], ["C", "2a", 0.0188, 0.1308, 0.1446], ["C", "2a", 0.0804, 0.1441, 0.2284], ["C", "2a", 0.1254, 0.4627, 0.8899], ["C", "2a", 0.1333, 0.3269, 0.7522], ["C", "2a", 0.1942, 0.3164, 0.8373], ["C", "2a", 0.197, 0.1718, 0.6943], ["C", "2a", 0.303, 0.1972, 0.6161], ["C", "2a", 0.3736, 0.0446, 0.5586], ["H", "2a", 0.0702, 0.0143, 0.3389], ["H", "2a", 0.0724, 0.2337, 0.1097], ["H", "2a", 0.1621, 0.046, 0.7126], ["H", "2a", 0.173, 0.2595, 0.2518], ["H", "2a", 0.1749, 0.4499, 0.9487], ["H", "2a", 0.3337, 0.3233, 0.5977], ["H", "2a", 0.377, 0.7678, 0.562], ["O", "2a", 0.2878, 0.1133, 0.9506], ["O", "2a", 0.3097, 0.8707, 0.5897], ["O", "2a", 0.4534, 0.5418, 0.1609], ["O", "2a", 0.4943, 0.0698, 0.4917], ["N", "2a", 0.3583, 0.1454, 0.8786]]}}, "values": {"formation_energy_eV_per_atom": -0.234, "energy_above_hull_meV_per_atom": 378, "cohesive_energy_eV_per_atom": 5.09, "band_gap_eV": 2.54, "gap_is_direct": true, "least_direct_gap_eV": 2.54, "density_g_per_cm3": 1.64, "volume_Å3_per_atom": 9.32, "magnetic_order": "none", "covalent_groups_of_non_metals_per_formula_unit": {"C9H7NO4": 1}, "dimensions_of_bonding": 0, "is_polar": true, "nearest_neighbours_Å": {"H–O": 1.01, "C–H": 1.08, "O–N": 1.23, "C–O": 1.24, "C–C": 1.34}, "neighbours": {"C1, C2, C3, C4, C7 and C8": "1 H at 1.08 Å and 2 C at 1.34 to 1.46 Å (C–C–C 119 to 123°)", "C5": "3 C (1 at 1.40, 1 at 1.41 and 1 at 1.46 Å)", "C6": "2 C at 1.39 and 1.41 Å and 1 N at 1.46 Å", "C9": "2 O at 1.24 and 1.32 Å (122° apart) and 1 C at 1.46 Å", "H1, H2, H3, H4, H5 and H6": "1 C at 1.08 Å", "H7": "1 O at 1.01 Å, facing 1 O at 1.62 Å (O–H···O 165°)", "O1 and O3": "1 N at 1.23 Å", "O2": "1 H at 1.01 Å and 1 C at 1.32 Å", "O4": "1 C at 1.24 Å", "N": "2 O at 1.23 Å (123° apart) and 1 C at 1.46 Å"}, "lowest_mixture_of_other_formulas": [{"formula": "NH4HCO3", "space_group": "Pccn", "share_of_atoms": 0.476, "formation_energy_eV_per_atom": -0.965, "structure_is_from": "the Materials Project"}, {"formula": "C", "share_of_atoms": 0.381}, {"formula": "H2O", "space_group": "R-3", "share_of_atoms": 0.143, "formation_energy_eV_per_atom": -1.067, "structure_is_from": "the Materials Project"}], "energy_above_that_mixture_meV_per_atom": 378}, "measured": ["Measured at 130 K: a = 3.685 Å, b = 7.074 Å, c = 16.073 Å and β = 94.98° (Acta Crystallographica E, 2006; COD 2208882). The relaxed volume is 6.2% smaller. In the measured cell, the relaxed fractional coordinates put every atom but H within 0.15 Å of its measured place, and every H within 0.32 Å. A measured place of H is often rough, above all where it was found with X-rays, which hardly see H and put it too near the atom that it is bonded to.", "Measured: volume 9.94 Å³/atom (130 K, diffraction)."], "notes_on_the_results": {"notes": ["DFT reaches this structure both by itself and after a learned potential has taken the relaxation's first steps. No distortion of lower symmetry was looked for, except any that an order of spins or orbitals brings, so the crystal may be unstable against one.", "Its volume ends 6% smaller than in the measured structure from which it began. The calculation leaves out thermal and zero-point expansion.", "The strongest bonds, judged by their lengths, form separate C₉H₇O₄N groups, and the shortest contact between those is H–O at 1.62 Å. Between atoms other than H it is O–O at 2.61 Å.", "No moments survive from a start with parallel spins.", "The band gap is direct, at Γ. The conduction bands are as low at the zone-boundary point k = (0, 0, 0.5), to within 0.01 eV. Here k is in the reciprocal axes of the conventional cell."]}, "run_times": {"relaxation_and_ground_state": ["The learned potential PET-MAD, first guess at the structure, which DFT may not use (42 atoms): 34 s on 4 vCPUs (AMD EPYC).", "r²SCAN+rVV10 single point, 2 runs (42 atoms, 24 k-points, spin-polarised): 12 to 14 s each on 16 vCPUs (AMD EPYC).", "r²SCAN+rVV10 relaxation, 5 runs (42 atoms): from 10 s (30 k-points, 2 steps) to 23 s (24 k-points, 13 steps) on 16 vCPUs (AMD EPYC), summing to 88 s.", "r²SCAN+rVV10 single point with band energies, 2 runs (42 atoms, 30 k-points): 10 s (bands at 10 k-points) and 12 s (bands at 46 k-points) on 16 vCPUs (AMD EPYC).", "Together these used 39 vCPU-minutes."]}}